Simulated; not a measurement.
{"formula": "Mn3O2(BO3)", "space_group": "P2/m", "property": "magnetic ground state among collinear orders", "method": {"name": "r²SCAN+U (U = 1.7 eV on Mn)", "program": "dft", "known_error": "On oxides and halides with a U in our tests, it told rightly whether a magnet has a net moment or is an antiferromagnet in 158 of 184, missed measured ordered moments by 0.3 μB on average, and gave an order to 10 of 11 that really have none. Its competing phases and elements may have used any of our builds. Put on one zero, their energies agreed within 0.13 meV per atom in nine of ten, but about one magnetic run in fifty ended in another state."}, "notes": ["The moments are spins alone, and a site's is that within a sphere whose radius is about 0.4 of its atom's shortest bond.", "A label such as Mn1 counts that element's sites, in the structure's order.", "In our tests on oxides of divalent Mn or Ni, the gap in r²SCAN with a U was mostly too narrow, by up to 1.8 eV."], "caution": "Some of these results are doubtful; see the notes after them.", "structure": {"cell": {"a": 5.571, "b": 3.028, "c": 11.077, "beta": 96.07}, "sites": [["Mn", "1a", 0, 0, 0], ["Mn", "1c", 0, 0, 0.5], ["Mn", "1d", 0.5, 0, 0], ["Mn", "1h", 0.5, 0.5, 0.5], ["Mn", "2n", 0.2118, 0.5, 0.769], ["B", "2m", 0.2946, 0, 0.259], ["O", "2m", 0.0668, 0, 0.1935], ["O", "2m", 0.3125, 0, 0.3835], ["O", "2m", 0.4991, 0, 0.8006], ["O", "2n", 0.1699, 0.5, 0.5842], ["O", "2n", 0.2589, 0.5, 0.9744]], "relaxed_in": "r²SCAN+U (U = 1.7 eV on Mn)", "starting_structure": "a guess, made by putting other elements into another crystal's structure, and relaxing or resizing it with learned potentials"}, "values": {"magnetic_order": "antiferromagnetic", "kind_of_order_is_decided_in_this_method": true, "net_moment_μB_per_formula_unit": 0.0, "site_moments_μB": {"Mn1": [4.05, -4.05], "Mn2": [3.44, -3.44], "Mn3": [3.71, -3.71], "Mn4": [4.21, -4.21], "Mn5": [4.1, -4.1], "O2": [0.03, -0.03], "O3": [0.03, -0.03]}, "list_of_orders": [{"order": "spins opposed in all of the Mn1–Mn3 pairs at 2.79 Å, all of the Mn1–Mn1 pairs at 3.07 Å, none of the Mn4–Mn5 pairs at 3.53 Å, none of the Mn1–Mn3 pairs at 4.15 Å and none of the Mn1–Mn2 pairs at 5.51 Å", "energy_meV_per_magnetic_atom": -30}, {"order": "spins opposed in all of the Mn1–Mn3 pairs at 2.79 Å, all of the Mn1–Mn1 pairs at 3.07 Å, none of the Mn4–Mn5 pairs at 3.53 Å, none of the Mn1–Mn3 pairs at 4.15 Å and half of the Mn1–Mn2 pairs at 5.51 Å", "energy_meV_per_magnetic_atom": -29}, {"order": "the ground state's order (spins opposed in all of the Mn1–Mn3 pairs at 2.79 Å, all of the Mn1–Mn1 pairs at 3.07 Å, all of the Mn4–Mn5 pairs at 3.53 Å, none of the Mn1–Mn3 pairs at 4.15 Å and none of the Mn1–Mn2 pairs at 5.51 Å)", "energy_meV_per_magnetic_atom": -29}, {"order": "parallel spins", "energy_meV_per_magnetic_atom": 0}, {"order": "spins opposed in all of the Mn1–Mn3 pairs at 2.79 Å, none of the Mn1–Mn1 pairs at 3.07 Å, none of the Mn4–Mn5 pairs at 3.53 Å, all of the Mn1–Mn3 pairs at 4.15 Å and none of the Mn1–Mn2 pairs at 5.51 Å", "energy_meV_per_magnetic_atom": 48}]}, "ground_state": {"method": "r²SCAN+U", "program": "dft", "energy_above_hull_meV_per_atom": 1}, "notes_on_the_results": {"notes": ["By their coarse meshes of k-points, the list's energies can be several meV off.", "Spins are opposed in all of the Mn1–Mn3 pairs at 2.79 Å and in all of the Mn1–Mn1 pairs at 3.03 Å. The pairs that O bridges at over 140° are Mn–O–Mn at 4.11 Å (164°), all parallel.", "This is the lowest state found from 38 collinear starts. The list's distances and energies, per Mn, are from rougher runs with fewer k-points, on the structure relaxed from parallel spins. With the two compared states relaxed and with the full k-points, this state lies 39 meV per Mn below parallel spins. The order that is lowest in the list has no final run to set against this one, so the pattern of the opposed spins is in doubt. The list leaves out further states, from −29 up.", "In its magnetic order, a distortion shifts atoms by up to 0.06 Å, which is averaged out in the structure that is given.", "The electrons with a U may settle in several states, and this is the lowest that a search found in this cell."]}}